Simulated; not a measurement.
{"formula": "AgBSe2", "space_group": "P-1", "property": "band gap", "method": {"name": "HSE06, without phonons or spin–orbit coupling, but for the values that name the coupling", "program": "dft", "known_error": "In our tests on 80 compounds of Cu or Ag, HSE06 missed the measured gap by 0.35 eV on average, and was usually too narrow."}, "notes": ["HSE06's band edges were sought on its k-mesh, at points where the ground state's bands lie at or near their edges, and where its own levels pointed to a narrower gap. So a place that symmetry doesn't fix is usually taken from those bands, and is only rough.", "Coordinates of k are in the reciprocal axes of the conventional cell."], "caution": "The crystal's structure or ground state is in some doubt; see the notes after the results.", "values": {"band_gap_eV": 2.34, "gap_type": "indirect", "valence_top_at": "near k = (0.56, 0.35, 0.19)", "conduction_bottom_at": "zone-boundary point k = (0, 0.5, 0.5)", "least_direct_gap_eV": 2.53, "least_direct_gap_at": "zone-boundary point k = (0, 0.5, 0.5)", "band_gap_with_spin_orbit_eV": 2.33}, "structure": {"cell": {"a": 5.893, "b": 6.442, "c": 6.027, "alpha": 77.5, "beta": 63.34, "gamma": 87.25}, "sites": [["Ag", "1a", 0, 0, 0], ["Ag", "1d", 0.5, 0, 0], ["B", "2i", 0.1535, 0.3873, 0.8699], ["Se", "2i", 0.1045, 0.4382, 0.2003], ["Se", "2i", 0.3988, 0.2142, 0.6583]], "relaxed_in": "r²SCAN+rVV10", "starting_structure": "a calculated one from the Alexandria database"}, "ground_state": {"method": "r²SCAN+rVV10", "program": "dft", "energy_above_hull_meV_per_atom": 144, "band_gap_eV": 1.75, "magnetic_order": "none"}, "notes_on_the_results": {"notes": ["The gap with spin–orbit coupling is HSE06's, less the 0.01 eV that the coupling takes from the gap in r²SCAN on this structure.", "The remaining notes are on the crystal's structure and ground state.", "Another structure of this formula, one built by analogy with a form of CuBSe₂, in space group I-42d, lies 98 meV per atom below the crystal."]}, "run_times": {"this_property": ["HSE06 single point with band energies (8 atoms, 48 k-points, bands at 6 k-points): 14 s on 16 vCPUs (AMD EPYC).", "r²SCAN single point (8 atoms, 48 k-points): 10 s on 4 vCPUs (AMD EPYC).", "r²SCAN single point (8 atoms, 210 k-points): 9 s on 16 vCPUs (AMD EPYC).", "r²SCAN single point with band energies (8 atoms, 48 k-points, bands at 198 k-points): 11 s on 16 vCPUs (AMD EPYC).", "r²SCAN single point with band energies, 2 runs (8 atoms, 48 k-points): 12 s (bands at 15 k-points) and 14 s (bands at 30 k-points) on 4 vCPUs (AMD EPYC).", "r²SCAN+SOC single point with band energies (8 atoms, 48 k-points, with a search for the band edges over many further k-points): 14 s on 16 vCPUs (AMD EPYC).", "Together these used 15 vCPU-minutes.", "Of these, the runs added for a study of the band edges with spin–orbit coupling (methods run: r²SCAN, r²SCAN+SOC) used 11 vCPU-minutes.", "A calculation may also rest on runs that weren't added for it."]}}